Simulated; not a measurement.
{"formula": "CrO(AsO4)", "space_group": "P2_1/c", "property": "orbital make-up of the electronic states", "method": {"name": "r²SCAN+U+rVV10 (U = 1 eV on Cr), with Löwdin's projections of the states", "program": "our DFT code", "known_error": "In our tests on eleven compounds of Cr to Ni, VASP's U, which acts on other orbitals than our DFT code's, gave the d states 1 to 9 points more of the valence edge, in one made the lowest empty state another band's, and moved the d states' centre up by up to 0.4 eV and the anion's p down by up to 0.6 in the five where those were compared, while another choice of orbitals often changes a share by 10 to 60% of itself."}, "notes": ["Our DFT code projects the states on free atoms' orbitals, made orthogonal by Löwdin's method, and our own script averages over energy, so counts and shares are approximate.", "A shell's centre is the mean energy of the middle 80% of its filled states, over all its element's atoms, and its marks are the means around their 10% and 90% points. Its count includes its share of the bonds, so a formally empty shell has one too.", "What a shell has below the lowest energy that is counted, as in the 2s bands of N, O and F, is left out, so its count can be short.", "Energies are from the valence-band top, and states are counted down to −12 eV, or −17 for As 4s. A shell may have gaps between its marks, so its centre is a mean and needn't be a level. Weight in a distant band can pull a mark far out, and the centre too.", "The U lowers the filled states of the shell that it acts on and raises the empty ones, so these figures depend on its size.", "The shares of the highest filled and the lowest empty state are means over any states that are degenerate with them. Those within 0.3 eV can differ, since a flatter band nearby can outweigh that state.", "The rest of the states lies in shells that aren't named, such as most elements' outer s, or in no orbital, as between the atoms. Most metals' empty p shells aren't projected on, so their neighbours' counts and shares take in part of that weight.", "The remaining notes are on the crystal's structure and ground state.", "In our tests on oxides, the gap in r²SCAN with a U missed measured ones by 0.5 eV on average, and was about as often too wide as too narrow.", "r²SCAN+U+rVV10 can choose the wrong magnetic order, or give one to a crystal that really has none."], "caution": "The crystal's structure or ground state is in some doubt; see the notes after the results.", "values": {"filled_shells": {"Cr 3d": {"electrons_per_atom": 3.9, "centre_eV": -3.94, "lower_mark_eV": -5.9, "upper_mark_eV": -0.9}, "As 4s": {"electrons_per_atom": 0.5, "centre_eV": -8.99, "lower_mark_eV": -9.3, "upper_mark_eV": -6.9}, "As 4p": {"electrons_per_atom": 1.1, "centre_eV": -5.19, "lower_mark_eV": -6.3, "upper_mark_eV": -2.2}, "O 2p": {"electrons_per_atom": 4.8, "centre_eV": -3.08, "lower_mark_eV": -6.2, "upper_mark_eV": -0.9}}, "shares_within_0.3_eV_of_the_valence_band_top_percent": {"O 2p": 59, "Cr 3d": 36, "As 4p": 1, "the rest": 3}, "shares_within_0.3_eV_of_the_conduction_band_bottom_percent": {"Cr 3d": 52, "O 2p": 41, "As 4s": 2, "As 4p": 1, "the rest": 5}, "shares_of_the_highest_filled_state_percent": {"O 2p": 64, "Cr 3d": 32, "the rest": 2}, "shares_of_the_lowest_empty_state_percent": {"Cr 3d": 52, "O 2p": 41, "As 4s": 3, "the rest": 4}, "other_spins_edge_below_the_valence_band_top_eV": 0.55, "other_spins_edge_above_the_conduction_band_bottom_eV": 0.78, "top_and_bottom_have_opposite_spins": false}, "structure": {"cell": {"a": 6.236, "b": 7.985, "c": 8.81, "beta": 134.7}, "sites": [["Cr", "4e", 0.1161, 0.1703, 0.1595], ["As", "4e", 0.3853, 0.748, 0.8426], ["O", "4e", 0.0945, 0.1385, 0.6342], ["O", "4e", 0.1151, 0.6128, 0.6407], ["O", "4e", 0.242, 0.6261, 0.4066], ["O", "4e", 0.3212, 0.1355, 0.4426], ["O", "4e", 0.4847, 0.1333, 0.2363]], "relaxed_in": "r²SCAN+U+rVV10 (U = 1 eV on Cr)", "starting_structure": "a guess, made by putting other elements into another crystal's structure, and relaxing or resizing it with learned potentials"}, "ground_state": {"method": "r²SCAN+U+rVV10", "program": "our DFT code", "energy_above_hull_meV_per_atom": 55, "magnetic_order": "ferromagnetic"}, "notes_on_the_results": {"notes": ["The remaining notes are on the crystal's structure and ground state.", "The crystal's strongest bonds, judged by their lengths, formed layers before its relaxation, and now form a three-dimensional network.", "The electrons with a U may settle in several states, and this is the lowest that a search found in this cell."]}, "run_times": {"this_property": ["Our DFT code, r²SCAN+U+rVV10 single point with density of states (28 atoms, 4×4×4 k-mesh, 567-point k-mesh for the density of states, spin-polarised): 1.9 min on 16 vCPUs (AMD EPYC)."]}}